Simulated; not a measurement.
{"formula": "K2Pu3O8(TeO3)2", "space_group": "P-1", "property": "magnetic ground state among collinear orders", "method": {"name": "r²SCAN+U (U = 1 eV on Pu)", "program": "dft", "known_error": "Our tests don't give its error for the magnetic order of a compound of Np or Pu, and it can choose the wrong order, or give one to a crystal that really has none."}, "notes": ["The moments are spins alone, and a site's is that within a sphere whose radius is about 0.4 of its atom's shortest bond.", "A label such as Pu1 counts that element's sites, in the structure's order.", "The values with spin–orbit coupling rest on a further run, with no atom moved and the spins started along c. All the others leave it out. A small change in an actinide's spin doesn't show that the coupling matters little.", "The moments on plutonium are the spins alone, without the orbital moment, which opposes the spin and is usually as large or larger. The real moments on plutonium, and their order, may be quite different, or they may vanish.", "With spin–orbit coupling a gap in r²SCAN+U is usually too narrow, so it needn't be nearer the real one than the gap without."], "caution": "Some of these results are doubtful; see the notes after them.", "values": {"magnetic_order": "ferromagnetic", "kind_of_order_is_decided_in_this_method": false, "net_moment_μB_per_formula_unit": 6.0, "magnetisation_T": 0.2, "site_moments_μB": {"Pu1": 1.71, "Pu2": 1.68, "O1": -0.11, "O4": -0.05, "O6": -0.11, "O7": -0.1}, "with_spin_orbit": {"sizes_of_spin_moments_μB": {"Pu": 1.55}, "net_spin_moment_μB_per_formula_unit": 5.59}, "without_it_on_the_same_k_points": {"sizes_of_spin_moments_μB": {"Pu": 1.69}, "net_spin_moment_μB_per_formula_unit": 6.0}, "list_of_orders": [{"order": "spins opposed in none of the Pu2–Pu2 pairs at 3.76 Å, all at 5.64 Å and none at 6.11 Å", "energy_meV_per_magnetic_atom": -0.1}, {"order": "spins opposed in none of the Pu2–Pu2 pairs at 3.76 Å, none at 5.64 Å and all at 6.11 Å", "energy_meV_per_magnetic_atom": 0.0}, {"order": "parallel spins", "energy_meV_per_magnetic_atom": 0}, {"order": "spins opposed in none of the Pu2–Pu2 pairs at 3.76 Å, all at 5.64 Å and all at 6.11 Å", "energy_meV_per_magnetic_atom": 0.0}, {"order": "spins opposed in all of the Pu2–Pu2 pairs at 3.76 Å, none at 5.64 Å and none at 6.11 Å", "energy_meV_per_magnetic_atom": 4.4}]}, "structure": {"cell": {"a": 6.973, "b": 6.752, "c": 8.081, "alpha": 102.43, "beta": 100.72, "gamma": 100.78}, "sites": [["K", "2i", 0.2895, 0.6041, 0.1687], ["Pu", "1a", 0, 0, 0], ["Pu", "2i", 0.3995, 0.8305, 0.771], ["Te", "2i", 0.1505, 0.3109, 0.4709], ["O", "2i", 0.038, 0.2219, 0.9123], ["O", "2i", 0.0379, 0.778, 0.7458], ["O", "2i", 0.1987, 0.5995, 0.4916], ["O", "2i", 0.3166, 0.9895, 0.0259], ["O", "2i", 0.3566, 0.2652, 0.3615], ["O", "2i", 0.3965, 0.0505, 0.6854], ["O", "2i", 0.3957, 0.6044, 0.8512]], "relaxed_in": "r²SCAN+U (U = 1 eV on Pu)", "starting_structure": "a guess, made by putting other elements into another crystal's structure, and relaxing or resizing it with learned potentials"}, "ground_state": {"method": "r²SCAN+U", "program": "dft", "energy_above_hull_meV_per_atom": 75}, "notes_on_the_results": {"notes": ["By their coarse meshes of k-points, the list's energies can be several meV off.", "The magnetic order is undecided, since the lowest states are too close to rank with confidence. One of them has opposed spins and no net moment, and the values are for another.", "No state is clearly lower than this one, of those found from 19 collinear starts. The list's distances and energies, per Pu, are from rougher runs with fewer k-points, on the structure relaxed from parallel spins. With the full k-points, and relaxed only where that promised a gain, the best other state lies 0.1 meV per Pu lower. That is so slight that parallel spins are shown by convention. In the rougher runs, an opposed order at +2.2 meV per Pu has a gap in r²SCAN+U that is 0.10 eV wider than parallel spins'. The list leaves out further states, from +2.2 up.", "The electrons with a U may settle in several states, and this is the lowest that a search found in this cell."]}}